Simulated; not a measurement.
{"formula": "Zr2Ni", "space_group": "I4/mcm", "property": "the elastic constants, and the bulk, shear and Young's moduli", "method": {"name": "small strains, starting from the crystal as relaxed in PBEsol", "program": "our DFT code", "run_in": "PBEsol", "as_run": ["Our DFT code strained the relaxed crystal, in PBEsol."], "in_general": "The cell is strained slightly along each independent direction, its atoms are relaxed, and the elastic constants are read from the stresses, in the ground state's own method and magnetic order. The moduli are Hill's means for a dense polycrystal at 0 K. They say how a perfect crystal gives at first, and nothing of when it yields or breaks. Our DFT code, VASP or ABINIT gives the forces and stresses, and our own scripts fit the constants to them. Outside our DFT code they also relax the atoms, and they correct VASP's stress for its cutoff."}, "notes": ["Our DFT code strained the relaxed crystal, in PBEsol."], "structure": {"cell": {"a": 6.423, "c": 5.144}, "sites": [["Zr", "8h", 0.163, 0.663, 0], ["Ni", "4a", 0, 0, 0.25]], "relaxed_in": "PBEsol", "starting_structure": "a measured one from the Crystallography Open Database"}, "values": {"bulk_modulus_in_GPa": 130, "shear_modulus_in_GPa": 24, "Young's_modulus_in_GPa": 68}, "notes_on_the_results": {"notes": ["Elastic constants in GPa (atoms relaxed under strains of about 2%, x along a and y in the plane of a and b): C₁₁ = 178, C₁₂ = 133, C₁₃ = 94.7, C₃₃ = 175, C₄₄ = 28.2, C₆₆ = 9.9.", "A polycrystal, by Hill's mean: bulk modulus 130 GPa, shear modulus 24.1 GPa, Young's modulus 68.0 GPa, Poisson's ratio 0.41."]}, "run_times": {"this_calculation": ["Our DFT code, PBEsol relaxation in a fixed cell for the elastic constants, 4 runs (6 atoms, 13×13×13 k-mesh): from 37 s to 65 s (both of those: 4 steps) on 16 vCPUs (Intel Xeon), summing to 3.4 min."]}}